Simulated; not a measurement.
{"formula": "Ag2WO4", "space_group": "Fd-3m", "property": "the band gap in LAK, TASK, mTASK or HLE17, semilocal stand-ins for a hybrid", "method": {"name": "a meta-GGA made for gaps, starting from the crystal as relaxed in r²SCAN", "program": "VASP 6.6.1", "settings": {"functional": "HLE17"}, "run_in": "HLE17", "in_general": "Each meta-GGA is self-consistent on the ground state's structure and magnetic order, without spin–orbit coupling. Against measured gaps, our mean signed errors for s–p semiconductors and for insulators over 4.5 eV were: TASK +0.1 and −0.5 eV, mTASK +0.4 and +0.5, LAK −0.2 and −2.4, HLE17 −0.3 and −1.7, and r²SCAN −0.6 and −2.5. All were low for oxides with empty d shells, and TASK averaged −0.7 in oxides and fluorides. VASP gives the levels, and our own scripts find the band edges. Any check in GPAW calls Libxc through a wrapper of our own for LAK and HLE17, and makes some of its PAW files afresh.", "caveats": ["HLE17's authors scaled its exchange and correlation empirically, partly to match semiconductors' measured band gaps, and this crystal may have been among those used."]}, "structure": {"origin_choice": 2, "cell": {"a": 9.345}, "sites": [["Ag", "16c", 0, 0, 0], ["W", "8b", 0.375, 0.375, 0.375], ["O", "32e", 0.2646, 0.2646, 0.2646]], "relaxed_in": "r²SCAN", "starting_structure": "a calculated one from the Open Quantum Materials Database"}, "values": {"band_gap_in_HLE17_in_eV": 3.23, "excess_of_the_least_direct_gap_over_the_band_gap_in_HLE17_in_eV": 0}, "notes_on_the_results": {"notes": ["Band gap in HLE17, by VASP, on the structure that r²SCAN gave: 3.23 eV, direct, at Γ.", "Band gap in r²SCAN itself, by our DFT code in the ground state: 2.11 eV, direct, at Γ."]}, "run_times": {"this_calculation": ["VASP, HLE17 ground state and band-edge search (14 atoms, 4×4×4 k-mesh): 5.5 min on 16 vCPUs (Intel Xeon)."]}}